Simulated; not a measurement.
{"material": "amorphous SiO₂/largely crystalline HfO₂ with an oxide layer of 75% P and 25% Y", "family": "dipole layers between amorphous silica and largely crystalline hafnia", "design": {"dopant": "P", "codopant": "Y", "share": 25}, "added_cations_1e14_per_cm2": {"P": 5.44, "Y": 1.81}, "method": "Learned potentials made this structure. NEP89 quenched the two films, and PET-MAD relaxed them, and then, with every mass set to 25 u, melted the middle of the stack at 5000 K, held it at 3200 K for 4.5 ps, cooled it to 1400 K in 9 ps and then to 100 K, and relaxed it. r²SCAN at 500 eV (PAW, Γ point, dipole correction) then relaxed it for up to 12 steps, towards 0.12 eV/Å. Atoms tagged 0 stayed where the potentials put them, and those tagged 2 moved as one body. The undoped stacks' and crystalline oxides' values were calculated beforehand in the DFT code, with the same PAW files. A threshold shift is the vacuum step of a blank, which is the same stack with a layer of HfO₂, less this stack's. Each film's order is measured by the strongest Bragg peak of its outermost 12 cations, which is 1 in a perfect crystal. With only that many atoms, even a glass has a sizeable peak by chance. They are mostly atoms that are held during the melt, so either film can be less ordered nearer the layer. A cell counts only if a chain of bonds to oxygen joins the silica to the hafnia. By our own rule, a bond is within 1.25 times the sum of two covalent radii, or 3.1 Å for Ag, Cd, Hg, Tl, Pb, Bi and Po. This test wasn't applied to the blank's cells, or to those of the check against measurements. In trials with P alone, no chain of bonds joined the silica to the hafnia in 3 of 16 cells. The shift of such a cell is that of two separate faces with the oxide between them, and not of a bonded gate stack.", "check_against_measurements": "This method missed its check: for six elements, differences between mean shifts were 0.32 V off, where 0.25 was allowed and predicting no change gives 0.44. That supports a large change's direction, and not its size. The other quantities are unchecked. No measured shift was compared for P. Measured with Y alone, in other stacks: −0.14 V for 0.1 nm of its oxide, and −0.22 V for 0.7 nm (Zheng et al., IEEE Transactions on Electron Devices, 2022).", "limits": "There is no silicon channel, gate metal or fixed charge, and the layer was put at the interface by hand. The potentials have no explicit long-range electrostatics. PET-MAD's energies favour large dipoles more than r²SCAN's do, so it probably exaggerates differences between layers. The slab's free faces can set its gap. The melt's height is fixed by an assumed volume for each oxide, which the added thickness mostly repeats.", "zero_of_the_shifts": "The blank only adds HfO₂ to HfO₂, which should shift nothing, yet its vacuum step lies 0.26 ± 0.05 V from that of the stack with no layer, for an unknown cause. So the zero of these shifts is unsure by about that much, and those from the blank were mostly more negative than the measured ones.", "threshold_shift_of_all_cells_V": {"mean": -0.42, "standard_error": 0.111, "cells": 114, "mean_from_the_stack_with_no_layer": -0.139}, "r2SCAN": {"vacuum_step_hafnia_less_silica_eV": 1.734, "slab_gap_eV": 2.524, "highest_filled_state_shares": {"O": 0.96, "Si": 0.0, "Hf": 0.04, "P": 0.0, "Y": 0.0}, "lowest_empty_state_shares": {"O": 0.71, "Si": 0.27, "Hf": 0.0, "P": 0.01, "Y": 0.01}, "threshold_shift_V": -3.157, "largest_force_left_eV_per_angstrom": 0.106, "dopants": {"P": {"effective_coordination_number": 3.9, "oxygen_bond_angstrom": 1.537, "share_of_its_oxygens_on_Si": 0.38, "share_of_its_oxygens_on_Hf": 0.42}, "Y": {"effective_coordination_number": 4.28, "oxygen_bond_angstrom": 2.174, "share_of_its_oxygens_on_Si": 0.22, "share_of_its_oxygens_on_Hf": 0.44}}, "strongest_Bragg_peak_of_the_outermost": {"Hf": 1.0, "Si": 0.52}, "fewest_bonds_to_cut_to_part_the_films": 5, "Si_O_Si_bridges": 42, "oxygens_on_one_Si": 12, "O_O_bonds": 0}, "structure_from_the_learned_potentials": {"cell_angstrom": [10.5, 10.5, 30.0], "elements": "O O Si O O O O O O Si Si O Si Si Si O O O Si O O O Si O O O Si Si O O Si O O O Si O Si O O Si O O O O O Si O Si O Si Si O O Si Si Si O O O O O Si O O O O Si Si O O O O Hf Hf O Hf O O Hf O Hf O O Hf Hf O Hf O Hf O O O O O O Hf O O O O O Hf O Hf O O Hf Hf O O Hf O O O O O O O O O Hf O O O O Hf O O Hf Hf Hf O O Hf O Hf Hf O O O O O Hf O O O P Y O P O P P O O O Y O O O O O O O P O O O P O", "tags": "10000100011111010100010000011110100100011101110110011100100100010010101011121212111122212122221111112211112121212221212212112212111122222222112211111111111111111111111111", "positions_angstrom": [[5.158, 4.319, 10.092], [2.27, 1.735, 8.312], [4.449, 5.534, 6.114], [8.019, 7.15, 5.121], [8.524, 3.012, 6.346], [0.05, 5.125, 10.427], [5.318, 6.712, 5.373], [0.569, 9.319, 8.561], [6.514, 10.289, 7.612], [2.033, 2.005, 9.88], [2.902, 9.972, 10.358], [5.877, 8.459, 9.67], [0.34, 3.306, 13.985], [1.97, 0.947, 14.958], [6.81, 8.898, 8.429], [6.956, 3.798, 12.643], [5.598, 1.404, 5.748], [8.327, 9.058, 9.053], [6.651, 0.181, 6.013], [6.735, 7.722, 7.319], [9.37, 0.597, 7.765], [8.959, 7.833, 15.239], [8.494, 4.187, 7.458], [1.124, 5.967, 8.237], [9.398, 8.479, 6.812], [2.342, 7.92, 7.09], [1.857, 1.486, 6.724], [9.918, 3.647, 10.05], [0.79, 4.867, 13.754], [1.049, 6.989, 15.506], [8.143, 2.803, 12.33], [7.057, 4.287, 8.159], [2.31, 6.93, 13.207], [2.818, 5.676, 6.02], [5.484, 4.293, 8.503], [10.35, 3.143, 15.533], [4.62, 2.615, 6.246], [8.17, 0.663, 5.577], [8.886, 5.684, 7.042], [5.35, 8.923, 11.12], [9.537, 3.014, 13.123], [4.519, 7.612, 11.788], [1.88, 10.378, 6.492], [4.4, 10.203, 10.912], [0.703, 2.738, 10.33], [1.437, 5.61, 9.75], [4.791, 5.529, 7.709], [0.931, 6.49, 13.978], [6.492, 9.391, 12.098], [1.972, 9.331, 7.725], [1.638, 6.504, 6.77], [8.606, 3.129, 10.791], [1.46, 2.102, 13.852], [2.841, 7.488, 11.817], [9.27, 1.555, 6.442], [6.573, 7.714, 5.699], [2.286, 8.928, 11.419], [0.367, 1.914, 6.165], [4.869, 4.063, 5.514], [7.708, 1.24, 12.529], [4.868, 2.918, 7.848], [9.285, 6.987, 6.16], [3.149, 9.836, 8.717], [3.845, 4.691, 12.086], [9.59, 3.572, 8.486], [6.321, 9.27, 5.227], [7.206, 10.359, 13.165], [9.541, 9.507, 8.068], [1.845, 0.618, 10.618], [3.066, 2.214, 5.926], [2.235, 6.696, 10.564], [0.346, 6.641, 5.768], [4.704, 6.796, 20.549], [0.003, 1.864, 19.712], [9.959, 0.666, 21.255], [3.149, 0.733, 23.342], [6.838, 0.219, 21.242], [8.399, 9.825, 22.863], [4.986, 10.083, 20.703], [6.648, 7.42, 24.876], [3.241, 1.55, 19.241], [1.855, 1.814, 16.394], [1.483, 8.23, 17.968], [5.95, 2.736, 18.18], [10.149, 5.981, 23.353], [3.145, 4.607, 24.826], [8.402, 3.316, 24.449], [10.275, 8.631, 20.334], [4.9, 8.568, 24.447], [3.759, 9.795, 18.765], [1.4, 7.097, 23.06], [4.898, 1.852, 23.056], [4.899, 7.099, 23.058], [3.147, 9.857, 24.81], [9.396, 7.964, 17.758], [8.634, 9.828, 20.784], [9.891, 3.509, 20.597], [4.201, 6.97, 18.619], [7.616, 1.706, 17.305], [1.41, 0.457, 19.077], [10.147, 7.419, 24.876], [3.149, 5.98, 23.353], [1.809, 2.813, 20.106], [10.032, 6.903, 19.269], [5.258, 1.154, 19.374], [6.496, 5.931, 21.211], [6.648, 5.983, 23.35], [1.302, 4.669, 20.766], [10.153, 2.166, 24.869], [6.233, 7.074, 16.863], [8.399, 8.571, 24.448], [3.995, 3.145, 18.415], [8.404, 4.575, 22.87], [1.403, 1.851, 23.051], [1.394, 9.822, 22.862], [7.011, 3.324, 19.738], [6.651, 9.863, 24.819], [3.286, 0.67, 21.116], [4.904, 9.824, 22.864], [10.154, 4.609, 24.827], [2.004, 9.146, 19.679], [3.149, 2.163, 24.876], [5.985, 8.459, 19.875], [1.175, 10.091, 15.179], [4.895, 4.573, 22.87], [4.898, 3.316, 24.451], [10.192, 5.926, 21.236], [6.65, 4.61, 24.821], [5.4, 8.589, 17.879], [8.086, 4.634, 20.658], [10.5, 8.724, 16.39], [3.495, 8.411, 20.918], [8.398, 7.1, 23.058], [10.151, 0.732, 23.343], [6.649, 2.169, 24.872], [1.399, 8.566, 24.447], [6.649, 0.734, 23.344], [3.152, 7.417, 24.879], [10.148, 9.861, 24.818], [8.4, 1.851, 23.056], [1.166, 5.722, 19.042], [3.098, 5.687, 21.154], [1.402, 3.315, 24.449], [1.399, 4.571, 22.868], [3.586, 0.664, 14.602], [4.212, 5.844, 16.027], [8.792, 7.868, 13.746], [5.995, 5.594, 12.978], [0.036, 2.712, 17.879], [4.919, 0.372, 15.426], [4.759, 9.514, 16.097], [5.715, 5.717, 16.319], [8.185, 0.338, 17.585], [8.458, 5.8, 19.172], [6.103, 0.182, 14.348], [9.297, 10.442, 16.613], [2.492, 6.221, 17.295], [10.197, 7.344, 13.188], [6.397, 5.445, 14.973], [7.703, 7.068, 13.075], [8.556, 9.426, 13.453], [1.707, 4.271, 16.717], [8.874, 0.452, 19.022], [6.073, 4.582, 17.265], [0.89, 3.032, 16.691], [7.091, 9.775, 17.715], [2.667, 4.487, 9.708], [5.173, 1.522, 16.332], [3.759, 4.039, 10.755], [3.431, 2.53, 10.689]]}, "structure_after_r2SCAN": {"cell_angstrom": [10.5, 10.5, 30.0], "elements": "O O Si O O O O O O Si Si O Si Si Si O O O Si O O O Si O O O Si Si O O Si O O O Si O Si O O Si O O O O O Si O Si O Si Si O O Si Si Si O O O O O Si O O O O Si Si O O O O Hf Hf O Hf O O Hf O Hf O O Hf Hf O Hf O Hf O O O O O O Hf O O O O O Hf O Hf O O Hf Hf O O Hf O O O O O O O O O Hf O O O O Hf O O Hf Hf Hf O O Hf O Hf Hf O O O O O Hf O O O P Y O P O P P O O O Y O O O O O O O P O O O P O", "tags": "10000100011111010100010000011110100100011101110110011100100100010010101011121212111122212122221111112211112121212221212212112212111122222222112211111111111111111111111111", "positions_angstrom": [[5.177, 4.329, 10.082], [2.27, 1.735, 8.312], [4.449, 5.534, 6.114], [8.019, 7.15, 5.121], [8.524, 3.012, 6.346], [0.05, 5.148, 10.414], [5.318, 6.712, 5.373], [0.569, 9.319, 8.561], [6.514, 10.289, 7.612], [2.058, 2.026, 9.885], [2.943, 9.993, 10.37], [5.904, 8.484, 9.688], [0.417, 3.375, 14.097], [2.056, 1.034, 15.077], [6.81, 8.898, 8.429], [7.064, 3.867, 12.718], [5.598, 1.404, 5.748], [8.33, 9.054, 9.039], [6.651, 0.181, 6.013], [6.735, 7.722, 7.319], [9.37, 0.597, 7.765], [9.054, 7.929, 15.379], [8.494, 4.187, 7.458], [1.124, 5.967, 8.237], [9.398, 8.479, 6.812], [2.342, 7.92, 7.09], [1.857, 1.486, 6.724], [9.928, 3.663, 10.064], [0.859, 4.94, 13.854], [1.161, 7.069, 15.617], [8.235, 2.84, 12.42], [7.057, 4.287, 8.159], [2.359, 6.988, 13.261], [2.818, 5.676, 6.02], [5.484, 4.293, 8.503], [10.414, 3.204, 15.636], [4.62, 2.615, 6.246], [8.17, 0.663, 5.577], [8.886, 5.684, 7.042], [5.395, 8.966, 11.155], [9.644, 3.082, 13.172], [4.54, 7.669, 11.798], [1.88, 10.378, 6.492], [4.445, 10.241, 10.891], [0.734, 2.772, 10.294], [1.447, 5.648, 9.775], [4.791, 5.529, 7.709], [1.004, 6.56, 14.104], [6.547, 9.46, 12.108], [1.972, 9.331, 7.725], [1.638, 6.504, 6.77], [8.658, 3.122, 10.845], [1.544, 2.182, 13.953], [2.864, 7.527, 11.862], [9.27, 1.555, 6.442], [6.573, 7.714, 5.699], [2.32, 8.963, 11.43], [0.367, 1.914, 6.165], [4.869, 4.063, 5.514], [7.783, 1.284, 12.609], [4.868, 2.918, 7.848], [9.285, 6.987, 6.16], [3.149, 9.836, 8.717], [3.875, 4.732, 12.087], [9.59, 3.572, 8.486], [6.321, 9.27, 5.227], [7.259, 10.395, 13.235], [9.541, 9.507, 8.068], [1.886, 0.642, 10.616], [3.066, 2.214, 5.926], [2.212, 6.738, 10.612], [0.346, 6.641, 5.768], [4.852, 6.855, 20.708], [0.149, 1.95, 19.862], [10.112, 0.754, 21.399], [3.31, 0.804, 23.498], [7.002, 0.28, 21.382], [8.559, 9.896, 23.019], [5.145, 10.156, 20.875], [6.808, 7.491, 25.032], [3.383, 1.611, 19.392], [1.94, 1.919, 16.492], [1.626, 8.3, 18.124], [6.09, 2.805, 18.357], [10.309, 6.052, 23.509], [3.305, 4.678, 24.982], [8.563, 3.387, 24.605], [10.463, 8.714, 20.476], [5.061, 8.639, 24.603], [3.904, 9.872, 18.914], [1.561, 7.168, 23.216], [5.058, 1.923, 23.212], [5.06, 7.17, 23.214], [3.307, 9.928, 24.966], [9.533, 8.055, 17.935], [8.799, 9.908, 20.961], [10.041, 3.59, 20.738], [4.339, 7.026, 18.761], [7.75, 1.787, 17.467], [1.552, 0.529, 19.218], [10.308, 7.49, 25.032], [3.31, 6.051, 23.509], [1.952, 2.885, 20.248], [10.21, 6.957, 19.434], [5.41, 1.23, 19.524], [6.659, 6.016, 21.357], [6.808, 6.054, 23.506], [1.461, 4.735, 20.935], [10.313, 2.238, 25.025], [6.337, 7.168, 16.983], [8.56, 8.642, 24.604], [4.123, 3.196, 18.524], [8.564, 4.646, 23.026], [1.564, 1.922, 23.207], [1.555, 9.894, 23.018], [7.146, 3.423, 19.891], [6.812, 9.934, 24.975], [3.421, 0.717, 21.259], [5.065, 9.895, 23.02], [10.314, 4.68, 24.983], [2.13, 9.235, 19.877], [3.309, 2.234, 25.032], [6.116, 8.533, 20.011], [1.27, 10.175, 15.288], [5.055, 4.644, 23.026], [5.059, 3.387, 24.607], [10.363, 6.015, 21.375], [6.81, 4.681, 24.977], [5.51, 8.68, 18.046], [8.239, 4.718, 20.815], [10.625, 8.8, 16.58], [3.648, 8.481, 21.058], [8.558, 7.171, 23.215], [10.311, 0.803, 23.499], [6.809, 2.24, 25.028], [1.56, 8.638, 24.603], [6.809, 0.805, 23.5], [3.312, 7.488, 25.035], [10.309, 9.932, 24.974], [8.561, 1.922, 23.212], [1.317, 5.762, 19.178], [3.251, 5.753, 21.293], [1.562, 3.386, 24.605], [1.56, 4.642, 23.024], [3.672, 0.752, 14.722], [4.359, 5.902, 16.113], [8.869, 7.931, 13.896], [6.116, 5.63, 13.242], [0.142, 2.799, 18.005], [5.008, 0.434, 15.531], [4.846, 9.59, 16.217], [5.849, 5.789, 16.497], [8.312, 0.412, 17.744], [8.628, 5.872, 19.32], [6.146, 0.196, 14.392], [9.416, 10.509, 16.761], [2.634, 6.284, 17.459], [10.261, 7.403, 13.309], [6.595, 5.457, 15.181], [7.769, 7.117, 13.246], [8.6, 9.464, 13.527], [1.762, 4.378, 16.792], [9.013, 0.51, 19.168], [6.186, 4.681, 17.471], [0.965, 3.125, 16.8], [7.198, 9.866, 17.843], [2.702, 4.554, 9.71], [5.336, 1.594, 16.393], [3.781, 4.085, 10.765], [3.446, 2.578, 10.673]]}, "notes_on_the_results": {"note": "This is one small cell. Its step scatters from cell to cell by 0.6 to 1.2 V, depending on the layer, so only the mean of many is a prediction. A state's shares are as the DFT code divides it among the atoms, and another division would give other shares. In 26 of the 114 cells in the mean, cutting 3 bonds or fewer would part the two films. The other 88 have a mean shift of −0.44 ± 0.13 V."}, "run_times": ["melt and quench of 2 cells with the learned potential PET-MAD, 64 runs (170 atoms): 2,610 to 5,539 s each on 4 vCPUs (AMD EPYC, Intel Xeon).", "r²SCAN relaxation, 128 runs (170 atoms): 126 to 662 s each on 16 vCPUs (AMD EPYC, Intel Xeon).", "HSE06 single point, 3 runs (170 atoms): 481 to 887 s each on 16 vCPUs (AMD EPYC, Intel Xeon)."]}